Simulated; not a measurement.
{"property": "core-level binding energies and their shifts (XPS)", "molecule": "SiH3(NiPr2)", "molecule_name": "(diisopropylamino)silane", "structure_from": "One conformer of a single free molecule, which r²SCAN+rVV10 in our DFT code relaxed from the learned potential OrbMol's. Some such vapours are largely dimers, and some of these compounds may never have been made.", "series": ["Core levels of the monoaminosilanes, as free molecules, changing the amino group"], "definition": "A binding energy is the energy that takes one electron out of that atom's core shell, with the other electrons relaxed and the nuclei held, as in the main line of an X-ray photoelectron spectrum (XPS). It counts from the vacuum level. A shift is this line less the other, so that a positive one is a higher binding energy. Its initial-state part is the change in the depth of the shell's Kohn–Sham level without a hole, and its final-state part is the rest, which is negative where the hole is better screened. Satellites, multiplets and vibrations are left out.", "method": "Plane-wave PAW DFT in VASP 6.6.1, in r²SCAN, HSE06, RPBE and PBEsol, all on that one structure, with a cutoff of 450 eV, real-space projectors, Gaussian smearing of 0.05 eV and a cube 17 Å wide, with the Coulomb kernel cut off. The PAW files are Si_GW, H, C and N_GW. Each energy is the difference of two self-consistent total energies, with and without the hole (ΔSCF). The hole is spherical and has no spin, and the rest of the core is frozen. The runs have no spin. The electron leaves the molecule. With a hole the bands' fillings are held, with few or no empty bands, so VASP's warnings of too few bands and of their order are expected. The energy is minimised until a step gains under 3 meV, or for at most 40 steps (twice, if those still gain over 30), in PBEsol from the ground state's orbitals, and then in each other functional from the last one's. That aims at the state which grows out of the ground state, though where the hole pulls an empty level down, electrons can drift into it. Charges are Bader's, from critic2, and count the hole's own. They're only a rough guide to a shift, since a hole makes its atom's basin swell, and the border between two atoms of one element moves easily.", "scale": "The calculation gives only differences, so each functional is made to match one measured line of each element, which no shift depends on: Si 2p3/2 at 107.1 eV in SiH4 gas (our estimate from the 107.3 eV that Ozaki et al., 2016 give for Si 2p, which we take for the doublet's centre); C 1s at 290.84 eV in CH4 gas (as given by Wang and Chong, 2025); N 1s at 405.52 eV in NH3 gas (as given by Jana and Herbert, 2023).", "known_errors": "Our lab check was on free molecules. r²SCAN missed 90 measured shifts between two gases or two atoms of one by 0.14 eV on average, or 7% of their mean size (HSE06 by 0.16 eV, RPBE by 0.21 eV and PBEsol by 0.17 eV), and by 0.8 at most, and had the right sign in 86 of the 86 of 0.2 eV or more. That met our own marks. On the molecules by which we chose the PAW files, r²SCAN's shifts differed on average from those of all-electron PySCF, whose whole core relaxes, by 0.18 eV for Si (7%; 6 molecules; 0.11 eV in the final-state part alone), 0.05 eV for C (1%; 10 molecules; 0.03 eV in the final-state part alone) and 0.04 eV for N (1%; 8 molecules; 0.02 eV in the final-state part alone). A line also depends on its structure: bonds 0.02 Å shorter moved one molecule's Hf 4f by 0.22 eV.", "lines": [{"line": "Si 2p3/2", "atom": "Si1", "which_is": "Si bonded to 3 H and N", "atoms_like_it_with_itself": 1, "bond_lengths_ang": {"H": [1.48, 1.48, 1.49], "N": [1.72]}, "binding_energy_eV": {"r²SCAN": 106.41, "HSE06": 106.44, "RPBE": 106.35, "PBEsol": 106.38}, "shifts": [{"from": "free SiH4's Si bonded to 4 H", "eV": {"r²SCAN": -0.69, "HSE06": -0.66, "RPBE": -0.75, "PBEsol": -0.72}, "initial-state_part_in_r²SCAN_eV": -0.22, "final-state_part_in_r²SCAN_eV": -0.47}], "in_r²SCAN": {"bader_charge_without_and_with_the_hole_e": [2.74, 2.1]}}, {"line": "C 1s", "atom": "C2", "which_is": "C bonded to 3 H and C", "atoms_like_it_with_itself": 4, "bond_lengths_ang": {"H": [1.09, 1.09, 1.09], "C": [1.53]}, "binding_energy_eV": {"r²SCAN": 290.32, "HSE06": 290.33, "RPBE": 290.28, "PBEsol": 290.35}, "shifts": [{"from": "free CH4's C bonded to 4 H", "eV": {"r²SCAN": -0.52, "HSE06": -0.51, "RPBE": -0.56, "PBEsol": -0.49}, "initial-state_part_in_r²SCAN_eV": 0.27, "final-state_part_in_r²SCAN_eV": -0.79}], "in_r²SCAN": {"bader_charge_without_and_with_the_hole_e": [0.03, -1.06], "range_of_the_like_atoms'_initial-state_shifts_from_this_one_eV": [-0.1, 0.02]}}, {"line": "C 1s", "atom": "C3", "which_is": "C bonded to H, N and 2 C", "atoms_like_it_with_itself": 2, "bond_lengths_ang": {"H": [1.09], "N": [1.47], "C": [1.53, 1.53]}, "binding_energy_eV": {"r²SCAN": 291.32, "HSE06": 291.37, "RPBE": 291.24, "PBEsol": 291.39}, "shifts": [{"from": "free CH4's C bonded to 4 H", "eV": {"r²SCAN": 0.48, "HSE06": 0.53, "RPBE": 0.4, "PBEsol": 0.55}, "initial-state_part_in_r²SCAN_eV": 1.58, "final-state_part_in_r²SCAN_eV": -1.1}], "in_r²SCAN": {"bader_charge_without_and_with_the_hole_e": [0.43, -0.72], "range_of_the_like_atoms'_initial-state_shifts_from_this_one_eV": [0.0, 0.08]}}, {"line": "N 1s", "atom": "N4", "which_is": "N bonded to 2 C and Si", "atoms_like_it_with_itself": 1, "bond_lengths_ang": {"C": [1.47, 1.47], "Si": [1.72]}, "binding_energy_eV": {"r²SCAN": 403.63, "HSE06": 403.66, "RPBE": 403.59, "PBEsol": 403.81}, "shifts": [{"from": "free NH3's N bonded to 3 H", "eV": {"r²SCAN": -1.89, "HSE06": -1.86, "RPBE": -1.93, "PBEsol": -1.71}, "initial-state_part_in_r²SCAN_eV": -0.01, "final-state_part_in_r²SCAN_eV": -1.88}], "in_r²SCAN": {"bader_charge_without_and_with_the_hole_e": [-1.56, -1.34]}}], "agreement_of_the_functionals": {"shifts_whose_sign_they_agree_on": 4, "shifts_whose_sign_they_disagree_on": 0, "their_mean_span": "0.13 eV, or 15% of the shifts' mean size"}, "structure": {"about": "In Å. The atoms with lines are numbered.", "atoms": ["Si1 0.00 0.00 0.00", "C2 3.61 -0.83 1.25", "C3 2.45 0.96 -0.95", "N4 1.71 0.00 -0.12", "H -0.72 -0.77 -1.06", "H -0.51 1.39 -0.07", "H -0.37 -0.61 1.30", "C 2.45 -1.19 0.33", "C 2.90 -2.08 -0.83", "C 1.85 1.09 -2.35", "C 2.55 2.32 -0.27", "H 4.37 -0.25 0.71", "H 3.26 -0.23 2.09", "H 4.10 -1.73 1.63", "H 1.74 -1.77 0.93", "H 3.62 -1.57 -1.46", "H 2.05 -2.37 -1.45", "H 3.38 -2.99 -0.45", "H 3.46 0.57 -1.07", "H 0.84 1.50 -2.31", "H 1.80 0.12 -2.85", "H 2.45 1.77 -2.97", "H 3.02 2.22 0.72", "H 3.15 3.02 -0.86", "H 1.56 2.76 -0.13"]}, "run_times": ["the ground state of a molecule in VASP, in PBEsol and then RPBE and then r²SCAN and then HSE06 (25 atoms): 210 s on 16 vCPUs (Intel Xeon).", "a core hole of a molecule in VASP, in PBEsol and then RPBE and then r²SCAN and then HSE06, 4 runs (25 atoms): 174 to 343 s each on 16 vCPUs (AMD EPYC, Intel Xeon)."]}